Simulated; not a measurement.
{"material": "ScPt₃ on ZnTe(001)", "family": "metallic compounds on III–V and II–VI semiconductors", "design": {"semiconductor": "ZnTe", "face": "(001)", "contact": "ScPt3"}, "name": "ScPt₃ on ZnTe(001)", "semiconductor": "ZnTe", "semiconductor_face": "(001)", "contact": "ScPt3", "contact_structure": "relaxed from COD 1523300", "contact_space_group": "Pm-3m", "spin": "none, so any magnetic order is left out", "terminating_element": null, "segregated_element": null, "method": "Periodic cells of alternating semiconductor and contact, each with two interfaces and its own orientation of the contact, which takes the strain. The learned potential PET-MAD chose each cell's endings and arrangement. Our DFT code then relaxed all but the semiconductor's middle in r²SCAN (PAW, 480 eV). A barrier joins r²SCAN's Fermi level to the bulk's HSE06 band edges through the electrostatic potential in that middle, with spin–orbit coupling in the valence edge. It and the interface energy are means of the cell's two interfaces. The interface energy is against the bulk semiconductor and the strained contact, whose strain energy is the learned potential's, at the chemical potentials given, which are in the middle of any range that is left free, and against the pure element for any added atoms. That with no reservoir has each cell at the potentials that favour it least, of those that the two crystals allow. A relaxation has settled once its forces are under 0.12 eV/Å and the next step promises under 0.03 eV, or once they are under 0.35 eV/Å and two steps have gained under 0.03 eV.", "check_against_measurements": {"summary": "This method failed its comparison with measurements on such contacts. Against 47 published barriers of cleanly laid contacts on III–V crystals, nearly all pure metals and two on an antimony-covered face, it was 0.30 eV off (root mean square), and 0.19 eV too low on average. The difference between two contacts on one crystal was 0.22 eV off, which is worse than the 0.17 eV of predicting none, though the difference between two semiconductors under one metal did beat that. These compounds, the ordered alloys and interface energies are unchecked. So these values are this method's, and aren't known to be a real contact's.", "properties": {}}, "notes": ["with one cell, the barrier is that of the arrangement found, and another search could give a different one", "every interface is clean and at 0 K; the search lets the outer 3 to 4 Å of each crystal mix, which for a reactive metal can take up most or all of the contact, as that may be only 11 Å thick", "the search is short and can miss the lowest arrangement, and the barriers have no image lowering or band bending", "the k-mesh is shifted to leave out the zone's centre, so states at a band's very edge aren't sampled; a negative barrier means that the Fermi level lies in the band, and its size is rough", "VASP supplied the band edges' small steps from the k-mesh to the true extrema, and the spin–orbit shift", "the comparison with measurements above has no II–VI crystal; in a separate one, electron barriers on ZnS, ZnTe and CdTe were nearly 0.4 eV too low"], "caution": "Some of these results are doubtful; see the notes after them.", "electron_barrier_eV": 1.33, "hole_barrier_eV": 0.63, "hse06_band_gap_eV": 1.96, "interface_energy_J_per_m2": 0.93, "interface_energy_with_no_reservoir_J_per_m2": 2.21, "values_are": "means over the cells", "cells_without_a_result": 0, "barrier_standard_error_eV": 0.22, "barrier_standard_error_is": "from the difference between a cell's two interfaces", "chemical_potentials_against_the_elements_eV": {"Zn": -0.57, "Te": -0.57, "Sc": -2.26, "Pt": -0.75}, "cells": [{"contact_face": "(100)", "contact_strains_percent": [-2.8, -2.8], "area_angstrom2": 74.8, "formula": "Pt48Sc20Te37Zn32", "electron_barrier_eV": 1.33, "hole_barrier_eV": 0.63, "interface_energy_J_per_m2": 0.93, "rough_electron_barriers_at_the_semiconductors_upper_and_lower_faces_from_the_field_in_its_middle_eV": [1.55, 1.12], "k_mesh": [4, 4, 1], "largest_force_eV_per_angstrom": 0.099, "relaxation_settled": true, "thickest_mixed_layer_angstrom": 0.4, "contact_atoms": 68, "contact_atoms_over_3.6_angstrom_from_the_semiconductors": 47, "structure_from_the_learned_potential": {"lattice_angstrom": [[8.647, 0.0, 0.0], [0.0, 8.647, 0.0], [-0.217, 4.339, 41.375]], "species": ["Pt", "Pt", "Pt", "Pt", "Pt", "Pt", "Pt", "Pt", "Pt", "Pt", "Pt", "Pt", "Pt", "Pt", "Te", "Sc", "Sc", "Sc", "Sc", "Sc", "Te", "Te", "Te", "Te", "Zn", "Zn", "Zn", "Zn", "Te", "Te", "Te", "Te", "Zn", "Zn", "Zn", "Zn", "Te", "Te", "Te", "Te", "Zn", "Zn", "Zn", "Zn", "Te", "Te", "Te", "Te", "Zn", "Zn", "Zn", "Zn", "Te", "Te", "Te", "Te", "Zn", "Zn", "Zn", "Zn", "Te", "Te", "Te", "Te", "Zn", "Zn", "Zn", "Zn", "Te", "Te", "Te", "Te", "Zn", "Zn", "Zn", "Zn", "Te", "Te", "Te", "Te", "Zn", "Zn", "Zn", "Te", "Zn", "Te", "Te", "Te", "Sc", "Sc", "Sc", "Sc", "Sc", "Pt", "Pt", "Pt", "Pt", "Pt", "Pt", "Pt", "Pt", "Pt", "Pt", "Pt", "Pt", "Pt", "Pt", "Sc", "Sc", "Sc", "Sc", "Sc", "Pt", "Pt", "Pt", "Pt", "Pt", "Pt", "Pt", "Pt", "Pt", "Pt", "Pt", "Pt", "Pt", "Pt", "Pt", "Sc", "Sc", "Sc", "Sc", "Sc", "Pt", "Pt", "Pt", "Pt", "Pt"], "cartesian_positions_angstrom": [[5.617, 6.06, -17.49], [7.374, 2.61, -17.484], [8.22, 5.208, -17.49], [4.77, 3.462, -17.483], [0.433, 7.818, -17.461], [3.907, 0.848, -17.459], [1.329, 1.755, -17.452], [3.014, 6.91, -17.45], [6.496, 0.01, -17.448], [2.168, 4.334, -17.43], [1.284, 6.112, -15.486], [3.051, 2.556, -15.485], [8.254, 0.916, -15.472], [4.736, 7.747, -15.471], [6.492, 4.333, -15.371], [5.61, 1.576, -15.336], [7.378, 7.089, -15.334], [2.175, 0.008, -15.294], [0.585, 3.501, -15.19], [3.754, 5.167, -15.189], [0.301, 5.932, -13.015], [4.03, 2.725, -13.013], [8.526, 1.716, -12.968], [4.45, 6.95, -12.968], [6.638, 6.505, -11.572], [6.342, 2.147, -11.567], [2.265, 6.553, -11.415], [2.065, 2.106, -11.414], [6.488, 4.328, -10.038], [6.49, 0.003, -9.964], [2.166, 4.329, -9.92], [2.166, 8.652, -9.86], [4.345, 4.299, -8.418], [8.632, 4.353, -8.418], [4.364, 8.614, -8.379], [8.615, 0.038, -8.378], [4.329, 6.45, -6.888], [4.339, 2.147, -6.894], [-0.014, 6.505, -6.894], [-0.004, 2.201, -6.888], [6.486, 2.162, -5.35], [6.486, 6.486, -5.35], [2.162, 2.162, -5.35], [2.162, 6.486, -5.35], [6.486, 4.324, -3.822], [6.486, 8.647, -3.822], [2.162, 4.324, -3.822], [2.162, 8.647, -3.822], [0.0, 0.0, -2.293], [0.0, 4.324, -2.293], [4.324, 0.0, -2.293], [4.324, 4.324, -2.293], [0.0, 2.162, -0.764], [0.0, 6.486, -0.764], [4.324, 2.162, -0.764], [4.324, 6.486, -0.764], [2.162, 6.486, 0.764], [2.162, 2.162, 0.764], [6.486, 6.486, 0.764], [6.486, 2.162, 0.764], [2.162, 8.647, 2.293], [2.162, 4.324, 2.293], [6.486, 8.647, 2.293], [6.486, 4.324, 2.293], [4.324, 4.324, 3.822], [4.324, 0.0, 3.822], [8.647, 4.324, 3.822], [8.647, 0.0, 3.822], [4.324, 6.486, 5.35], [4.324, 2.162, 5.35], [8.647, 6.486, 5.35], [8.647, 2.162, 5.35], [6.466, 2.127, 6.894], [6.507, 6.533, 6.911], [2.156, 2.08, 6.845], [2.143, 6.564, 6.869], [2.476, 0.012, 8.373], [2.132, 4.303, 8.304], [6.48, 4.315, 8.357], [6.52, 0.01, 8.622], [0.267, 0.231, 9.605], [4.249, 4.482, 9.849], [0.042, 4.125, 9.882], [3.581, 6.723, 11.222], [5.782, 8.361, 11.304], [7.986, 6.204, 11.345], [4.948, 2.505, 11.413], [0.724, 1.99, 11.619], [5.456, 6.105, 13.43], [7.178, 2.585, 13.524], [0.225, 7.958, 13.55], [3.643, 0.883, 13.577], [1.911, 4.239, 13.576], [2.762, 6.911, 13.699], [6.252, 0.028, 13.737], [8.037, 5.217, 13.754], [4.529, 3.516, 13.767], [1.934, 0.042, 15.618], [0.229, 3.464, 15.636], [8.027, 0.916, 15.643], [2.784, 2.598, 15.644], [3.687, 5.197, 15.691], [6.295, 4.353, 15.699], [4.529, 7.802, 15.708], [1.1, 6.085, 15.714], [7.148, 6.969, 15.729], [5.406, 1.748, 15.736], [7.139, 2.625, 17.757], [3.68, 0.883, 17.753], [0.227, 7.809, 17.752], [5.417, 6.074, 17.757], [1.956, 4.348, 17.748], [1.089, 1.757, 17.7], [6.274, 0.028, 17.767], [2.822, 6.932, 17.762], [8.015, 5.219, 17.764], [4.547, 3.488, 17.765], [8.012, 0.897, 19.784], [4.543, 7.805, 19.804], [1.096, 6.081, 19.806], [6.283, 4.351, 19.808], [2.811, 2.614, 19.796], [0.227, 3.487, 19.794], [5.41, 1.756, 19.798], [1.951, 0.029, 19.792], [7.145, 6.949, 19.805], [3.686, 5.204, 19.816], [7.143, 2.622, 21.833], [3.673, 0.888, 21.834], [0.234, 7.81, 21.834], [5.415, 6.075, 21.84], [1.954, 4.347, 21.844], [1.081, 1.757, 21.849], [6.277, 0.028, 21.832], [2.824, 6.944, 21.857], [8.011, 5.223, 21.854], [4.544, 3.477, 21.855]]}, "structure_relaxed_in_r2scan": {"lattice_angstrom": [[8.647, 0.0, 0.0], [0.0, 8.647, 0.0], [-0.219, 4.347, 41.393]], "species": ["Pt", "Pt", "Pt", "Pt", "Pt", "Pt", "Pt", "Pt", "Pt", "Pt", "Pt", "Pt", "Pt", "Pt", "Te", "Sc", "Sc", "Sc", "Sc", "Sc", "Te", "Te", "Te", "Te", "Zn", "Zn", "Zn", "Zn", "Te", "Te", "Te", "Te", "Zn", "Zn", "Zn", "Zn", "Te", "Te", "Te", "Te", "Zn", "Zn", "Zn", "Zn", "Te", "Te", "Te", "Te", "Zn", "Zn", "Zn", "Zn", "Te", "Te", "Te", "Te", "Zn", "Zn", "Zn", "Zn", "Te", "Te", "Te", "Te", "Zn", "Zn", "Zn", "Zn", "Te", "Te", "Te", "Te", "Zn", "Zn", "Zn", "Zn", "Te", "Te", "Te", "Te", "Zn", "Zn", "Zn", "Te", "Zn", "Te", "Te", "Te", "Sc", "Sc", "Sc", "Sc", "Sc", "Pt", "Pt", "Pt", "Pt", "Pt", "Pt", "Pt", "Pt", "Pt", "Pt", "Pt", "Pt", "Pt", "Pt", "Sc", "Sc", "Sc", "Sc", "Sc", "Pt", "Pt", "Pt", "Pt", "Pt", "Pt", "Pt", "Pt", "Pt", "Pt", "Pt", "Pt", "Pt", "Pt", "Pt", "Sc", "Sc", "Sc", "Sc", "Sc", "Pt", "Pt", "Pt", "Pt", "Pt"], "cartesian_positions_angstrom": [[5.6, 6.074, -17.512], [7.385, 2.59, -17.511], [8.234, 5.219, -17.505], [4.75, 3.445, -17.506], [0.434, 7.831, -17.448], [3.903, 0.833, -17.446], [1.341, 1.75, -17.434], [2.995, 6.914, -17.435], [6.493, 0.009, -17.445], [2.168, 4.333, -17.434], [1.267, 6.104, -15.455], [3.068, 2.56, -15.454], [8.224, 0.933, -15.442], [4.762, 7.733, -15.443], [6.495, 4.335, -15.616], [5.587, 1.524, -15.328], [7.398, 7.146, -15.323], [2.168, 0.007, -15.388], [0.636, 3.467, -15.226], [3.701, 5.197, -15.231], [0.264, 5.873, -13.003], [4.07, 2.79, -13.003], [8.537, 1.714, -12.961], [4.443, 6.946, -12.963], [6.613, 6.509, -11.562], [6.366, 2.144, -11.561], [2.235, 6.546, -11.421], [2.098, 2.112, -11.422], [6.488, 4.327, -10.027], [6.489, 0.003, -9.957], [2.165, 4.328, -9.915], [2.165, 8.652, -9.866], [4.346, 4.297, -8.424], [8.631, 4.354, -8.424], [4.361, 8.612, -8.382], [8.616, 0.04, -8.382], [4.328, 6.451, -6.879], [4.339, 2.146, -6.885], [-0.014, 6.505, -6.885], [-0.004, 2.2, -6.879], [6.486, 2.162, -5.35], [6.486, 6.486, -5.35], [2.162, 2.162, -5.35], [2.162, 6.486, -5.35], [6.486, 4.324, -3.822], [6.486, 8.647, -3.822], [2.162, 4.324, -3.822], [2.162, 8.647, -3.822], [0.0, 0.0, -2.293], [0.0, 4.324, -2.293], [4.324, 0.0, -2.293], [4.324, 4.324, -2.293], [0.0, 2.162, -0.764], [0.0, 6.486, -0.764], [4.324, 2.162, -0.764], [4.324, 6.486, -0.764], [2.162, 6.486, 0.764], [2.162, 2.162, 0.764], [6.486, 6.486, 0.764], [6.486, 2.162, 0.764], [2.162, 8.647, 2.293], [2.162, 4.324, 2.293], [6.486, 8.647, 2.293], [6.486, 4.324, 2.293], [4.324, 4.324, 3.822], [4.324, 0.0, 3.822], [8.647, 4.324, 3.822], [8.647, 0.0, 3.822], [4.324, 6.486, 5.35], [4.324, 2.162, 5.35], [8.647, 6.486, 5.35], [8.647, 2.162, 5.35], [6.465, 2.12, 6.903], [6.512, 6.53, 6.92], [2.154, 2.074, 6.847], [2.144, 6.566, 6.876], [2.478, 0.013, 8.379], [2.139, 4.297, 8.299], [6.484, 4.308, 8.363], [6.52, 0.006, 8.614], [0.267, 0.228, 9.615], [4.258, 4.458, 9.846], [0.05, 4.098, 9.876], [3.592, 6.703, 11.22], [5.829, 8.293, 11.304], [8.027, 6.21, 11.333], [4.919, 2.461, 11.422], [0.712, 1.998, 11.623], [5.437, 6.115, 13.506], [7.182, 2.6, 13.526], [0.227, 7.946, 13.57], [3.63, 0.895, 13.613], [1.922, 4.27, 13.605], [2.758, 6.93, 13.679], [6.256, 0.045, 13.725], [8.021, 5.203, 13.728], [4.526, 3.524, 13.752], [1.928, 0.046, 15.643], [0.226, 3.47, 15.64], [8.028, 0.924, 15.655], [2.77, 2.601, 15.649], [3.679, 5.2, 15.691], [6.29, 4.358, 15.71], [4.518, 7.809, 15.697], [1.094, 6.082, 15.696], [7.15, 6.972, 15.713], [5.404, 1.763, 15.722], [7.143, 2.637, 17.751], [3.668, 0.886, 17.743], [0.23, 7.819, 17.743], [5.409, 6.076, 17.752], [1.952, 4.348, 17.739], [1.083, 1.767, 17.725], [6.268, 0.028, 17.754], [2.818, 6.927, 17.756], [8.009, 5.233, 17.76], [4.547, 3.486, 17.76], [8.007, 0.903, 19.795], [4.54, 7.807, 19.805], [1.098, 6.087, 19.81], [6.28, 4.356, 19.808], [2.806, 2.615, 19.804], [0.224, 3.5, 19.803], [5.406, 1.757, 19.801], [1.949, 0.03, 19.79], [7.144, 6.958, 19.808], [3.686, 5.203, 19.818], [7.14, 2.64, 21.841], [3.657, 0.895, 21.846], [0.241, 7.817, 21.846], [5.411, 6.071, 21.845], [1.951, 4.353, 21.868], [1.069, 1.763, 21.868], [6.273, 0.035, 21.853], [2.828, 6.948, 21.872], [8.012, 5.237, 21.869], [4.54, 3.473, 21.87]]}}], "notes_on_the_results": {"notes": ["in cell 1 the two interfaces together are rich in the semiconductor's anions, as the search could choose among a face's endings and add atoms; a real contact with fewer to draw on could have another barrier", "the search could add or remove atoms at the chemical potentials given, as if from a reservoir, and the interface energy includes what that gained; had the two crystals been their only source, with pure elements left over, the same cells would give 2.21 J/m², or less if those elements reacted in turn", "the calculated gap is 0.2 to 0.4 eV narrower than the measured one"]}, "run_times": ["structure search with the learned potential PET-MAD (137 atoms): 911 s on 16 vCPUs (AMD EPYC).", "r²SCAN relaxation in our DFT code (137 atoms): 164 s on 16 vCPUs (AMD EPYC).", "r²SCAN single point in our DFT code (137 atoms): 1,205 s on 60 vCPUs (Intel Xeon)."]}